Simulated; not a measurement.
{"formula": "ZnTeO4", "space_group": "P2/c", "property": "phonon spectrum", "method": {"name": "harmonic phonons by finite displacements in r²SCAN", "program": "The DFT code for the forces and phonopy 4.13 for the interpolation, with our own scripts for the force constants and sums", "known_error": "In our tests of r²SCAN on insulators without moments, the highest optical frequency at Γ, without any longitudinal shift, was typically 1.3% from the measured one (91 crystals) and the entropy at 298 K 1.2% (62), with nine in ten within about 6 and 4%, but one soft polar mode was 30% too low."}, "notes": ["The force constants are from frozen waves at 8 distinct wavevectors, on a superlattice that is at least 9 Å across.", "The LO–TO splitting is from Born charges and ε∞ found by perturbation theory with r²SCAN.", "The optical frequencies at Γ are without the shift of the longitudinal modes.", "On a superlattice under 10 Å across the displacements may be off by 5% or more, since it has few of the long waves on which they rest.", "The sums over the modes are given whether or not the crystal survives to each temperature, and leave out anharmonicity and thermal expansion.", "An instability between the calculated wavevectors could be missed, as could a weak one to a uniform strain.", "The Debye temperature is that of a Debye spectrum with the same mean frequency, and can lie far from the usual one, which rests on the sound waves.", "The dispersion's lines are in the reciprocal axes of the conventional cell, and run from Γ up to the wave that doubles the primitive cell. A point with * is interpolated, which is least sure for the lowest branches, and can make a real mode imaginary. At ζ = 0 the longitudinal modes have their shift for that direction. On a superlattice under 10 Å across, a low mode with * can be off by half or more, as one was in our test of HfVGe.", "Wavevectors q are in the reciprocal axes of the conventional cell.", "The values leave out spin–orbit coupling.", "The remaining notes are on the crystal's structure and ground state.", "The gap of an oxide of Zn, Cd, In or tetravalent Sn in r²SCAN is often half the real one."], "values": {"has_imaginary_modes": false, "highest_frequency_cm-1": 816, "optical_frequencies_at_gamma_cm-1": [114, 129, 137, 148, 153, 179, 201, 219, 219, 239, 295, 303, 309, 312, 339, 360, 364, 374, 416, 446, 468, 515, 524, 537, 539, 552, 604, 644, 667, 712, 730, 750, 787], "highest_longitudinal_frequency_at_gamma_cm-1": 804, "frequencies_at_zone_boundary_cm-1": {"q = (1/2, 0, 0)": [80, 98, 116, 126, 129, 148, 165, 171, 199, 208, 218, 220, 247, 249, 277, 300, 315, 320, 354, 360, 379, 429, 448, 483, 503, 513, 531, 536, 602, 604, 640, 675, 698, 758, 765, 816], "q = (0, 1/2, 0)": [80, 96, 97, 106, 125, 130, 152, 165, 180, 212, 215, 226, 283, 286, 291, 312, 313, 320, 377, 398, 403, 419, 436, 464, 521, 528, 539, 548, 558, 648, 658, 670, 712, 747, 768, 796], "q = (0, 0, 1/2)": [82, 82, 115, 115, 129, 129, 168, 168, 203, 203, 211, 211, 258, 258, 261, 261, 331, 331, 362, 362, 412, 412, 481, 481, 525, 525, 541, 541, 610, 610, 655, 655, 746, 746, 770, 770], "q = (1/2, 1/2, 0)": [87, 89, 101, 124, 132, 137, 167, 189, 192, 207, 212, 232, 259, 269, 269, 284, 290, 336, 348, 393, 414, 416, 451, 454, 516, 526, 539, 546, 604, 609, 643, 674, 698, 732, 789, 807], "q = (1/2, 1/2, 1/2)": [101, 101, 123, 123, 127, 127, 140, 140, 217, 217, 247, 247, 253, 253, 297, 297, 303, 303, 367, 367, 415, 415, 447, 447, 531, 531, 564, 564, 582, 582, 665, 665, 726, 726, 782, 782], "q = (1/2, 0, 1/2)": [103, 103, 107, 107, 140, 140, 157, 157, 212, 212, 228, 228, 260, 260, 281, 281, 317, 317, 350, 350, 417, 417, 468, 468, 509, 509, 558, 558, 596, 596, 663, 663, 721, 721, 785, 785], "q = (0, 1/2, 1/2)": [113, 113, 116, 116, 134, 134, 157, 157, 205, 205, 221, 221, 251, 251, 281, 281, 329, 329, 356, 356, 425, 425, 461, 461, 530, 530, 555, 555, 604, 604, 659, 659, 725, 725, 785, 785]}, "dispersion_cm-1": {"(ζ, 0, 0)": {"ζ = 0": [0, 0, 0, 114, 129, 148, 153, 153, 197, 201, 219, 239, 261, 295, 303, 309, 312, 339, 360, 374, 374, 416, 446, 468, 515, 525, 537, 552, 574, 604, 644, 667, 730, 750, 787, 792], "ζ = 1/4*": [50, 57, 102, 120, 134, 140, 152, 158, 198, 207, 217, 229, 265, 271, 289, 306, 313, 325, 362, 372, 372, 421, 446, 477, 513, 518, 534, 540, 590, 604, 642, 672, 711, 760, 767, 809], "ζ = 1/2": [80, 98, 116, 126, 129, 148, 165, 171, 199, 208, 218, 220, 247, 249, 277, 300, 315, 320, 354, 360, 379, 429, 448, 483, 503, 513, 531, 536, 602, 604, 640, 675, 698, 758, 765, 816]}, "(0, ζ, 0)": {"ζ = 0": [0, 0, 0, 114, 129, 137, 148, 179, 194, 201, 219, 219, 239, 303, 307, 309, 312, 339, 364, 374, 393, 416, 446, 491, 515, 524, 537, 539, 566, 644, 659, 667, 712, 750, 775, 787], "ζ = 1/4*": [46, 51, 82, 113, 130, 137, 138, 186, 188, 196, 213, 234, 251, 295, 304, 311, 312, 331, 375, 377, 399, 422, 437, 480, 516, 528, 538, 542, 562, 646, 659, 669, 712, 748, 771, 793], "ζ = 1/2": [80, 96, 97, 106, 125, 130, 152, 165, 180, 212, 215, 226, 283, 286, 291, 312, 313, 320, 377, 398, 403, 419, 436, 464, 521, 528, 539, 548, 558, 648, 658, 670, 712, 747, 768, 796]}, "(0, 0, ζ)": {"ζ = 0": [0, 0, 0, 114, 129, 139, 148, 153, 180, 201, 219, 227, 239, 295, 303, 309, 312, 339, 360, 374, 416, 446, 462, 468, 515, 526, 537, 552, 604, 614, 644, 667, 730, 750, 761, 787], "ζ = 1/4*": [51, 54, 100, 119, 131, 140, 143, 157, 177, 206, 214, 215, 246, 274, 284, 312, 321, 326, 358, 374, 411, 426, 471, 477, 519, 527, 537, 549, 607, 612, 648, 664, 734, 757, 757, 782], "ζ = 1/2": [82, 82, 115, 115, 129, 129, 168, 168, 203, 203, 211, 211, 258, 258, 261, 261, 331, 331, 362, 362, 412, 412, 481, 481, 525, 525, 541, 541, 610, 610, 655, 655, 746, 746, 770, 770]}}, "density_of_states": {"bin_width_cm-1": 50, "percent_of_modes": [0, 4, 13, 6, 11, 9, 7, 5, 7, 4, 9, 4, 4, 4, 5, 5, 1]}, "mean_frequency_cm-1": 381, "mean_frequency_by_element_cm-1": {"Zn": 167, "Te": 251, "O": 468}, "debye_temperature_of_the_mean_frequency_K": 732, "widest_gap_cm-1": 19, "branch_groups": [{"branches": 24, "range_cm-1": [0, 491], "kinetic_energy_percent": {"O": 53, "Zn": 25, "Te": 22}}, {"branches": 8, "range_cm-1": [503, 679], "kinetic_energy_percent": {"O": 94}}, {"branches": 4, "range_cm-1": [698, 816], "kinetic_energy_percent": {"O": 92}}], "zero_point_energy_meV_per_atom": 70.9, "vibrational_free_energy_meV_per_atom": {"50 K": 71, "100 K": 69, "200 K": 61, "298 K": 46, "600 K": -36, "1000 K": -200}, "vibrational_entropy_J_per_K_mol_atoms": {"50 K": 1.0, "100 K": 4.3, "200 K": 11.8, "298 K": 18.3, "600 K": 33.0, "1000 K": 45.1}, "isochoric_heat_capacity_J_per_K_mol_atoms": {"50 K": 2.6, "100 K": 7.3, "200 K": 14.4, "298 K": 18.5, "600 K": 22.9, "1000 K": 24.2}, "isochoric_specific_heat_at_298_K_J_per_g_K": 0.431, "mean_on_site_force_constant_N_per_m": {"Zn": 134, "Te": 704, "O": 240}, "rms_displacement_along_one_axis_at_298_K_Å": {"Zn": 0.083, "Te": 0.057, "O": 0.077}, "rms_displacement_along_one_axis_at_0_K_Å": {"Zn": 0.043, "Te": 0.028, "O": 0.054}, "rms_displacement_by_axis_at_298_K_Å": {"Zn": {"a": 0.088, "b": 0.088, "c": 0.075}, "Te": {"a": 0.059, "b": 0.057, "c": 0.055}, "O": {"a": 0.08, "b": 0.077, "c": 0.075}}}, "structure": {"cell": {"a": 4.702, "b": 5.661, "c": 5.042, "beta": 94.15}, "sites": [["Zn", "2e", 0, 0.1541, 0.25], ["Te", "2f", 0.5, 0.6639, 0.25], ["O", "4g", 0.2406, 0.1236, 0.5921], ["O", "4g", 0.2817, 0.3962, 0.0624]], "relaxed_in": "r²SCAN", "starting_structure": "a calculated one, made by putting other elements into a structure from the Materials Project or the Crystallography Open Database and relaxing it with the learned potential PET-OMat"}, "ground_state": {"method": "r²SCAN", "program": "dft", "energy_above_hull_meV_per_atom": 0, "magnetic_order": "none"}, "notes_on_the_results": {"notes": ["The zone's boundary is listed only where a wave doubles the cell. The softest mode there has 75% of its kinetic energy on Te and 24% on O, and moves the atoms mostly along c."]}, "run_times": {"this_property": ["r²SCAN single point, 21 runs (12 atoms, 192 k-points): 15 to 28 s each on 4 vCPUs (AMD EPYC), summing to 8.4 min.", "r²SCAN single point, 64 runs (24 atoms, 96 k-points): 11 to 19 s each on 16 vCPUs (AMD EPYC), summing to 16 min.", "r²SCAN DFPT permittivity and Born charges with their ground state (12 atoms, 108 k-points, further k-points of its own for the field's response): 40 s on 16 vCPUs (AMD EPYC).", "phonopy, phonon spectrum and thermal properties from given force constants (12 atoms): 4 s on 4 vCPUs (AMD EPYC).", "phonopy, phonon density of states from given force constants (12 atoms): 3 s on 4 vCPUs (AMD EPYC).", "phonopy, phonon dispersion from given force constants (12 atoms): 2 s on 4 vCPUs (AMD EPYC).", "Together these used 4.9 vCPU-hours."]}}